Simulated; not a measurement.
{"formula": "Zr6RuCu5", "space_group": "Cmmm", "property": "Mössbauer parameters", "of": {"nucleus": "99Ru"}, "method": {"name": "r²SCAN", "program": "dft", "known_error": "In our tests its isomer shifts missed 11 measured ones by 0.06 mm/s on average, of a range of 1.9."}, "notes": ["The parameters are for atoms at rest. Velocities are for the γ ray of 89.4 keV. The coupling is eQVzz, for the excited level's tabulated quadrupole moment Q of +231 mb (Stone, IAEA, INDC(NDS)-0833, 2021).", "The hyperfine field rests on the calculated magnetic order, leaves out its orbital and dipolar parts, which can be as large, and isn't given as a value. In our tests on two oxides, with parallel spins, it was 0.9 and 2.9 times the measured one.", "The isomer shift is against Ru metal, from the density at the nucleus by a straight line that is fitted to the measured shifts of 11 sites. Four of those are complex ions, which we calculated in salts of our own choice. We haven't compared this nucleus's calculated couplings with measured ones.", "The gradients are those of the magnetic state, whose order, uneven filling of the orbitals or slight distortion can give a site a gradient or an asymmetry that the structure's symmetry forbids."], "caution": "The crystal's structure or ground state is in some doubt; see the notes after the results.", "values": {"sites": {"Ru": {"isomer_shift_mm_per_s": 0.25, "quadrupole_coupling_mm_per_s": -0.04, "Vzz_1e21_V_per_m2": -0.55, "asymmetry": 0.23, "Vzz_axis": "along a", "contact_hyperfine_field_T": null}}}, "structure": {"cell": {"a": 4.607, "b": 13.782, "c": 6.549}, "sites": [["Zr", "4k", 0, 0, 0.2477], ["Zr", "8n", 0, 0.3342, 0.2495], ["Ru", "2b", 0.5, 0, 0], ["Cu", "2c", 0.5, 0, 0.5], ["Cu", "4i", 0, 0.1694, 0], ["Cu", "4j", 0, 0.1633, 0.5]], "relaxed_in": "r²SCAN", "starting_structure": "a calculated one from the Alexandria database"}, "ground_state": {"method": "r²SCAN", "program": "dft", "energy_above_hull_meV_per_atom": 51, "magnetic_order": "ferrimagnetic", "kind_of_order_is_decided_in_this_method": false}, "notes_on_the_results": {"notes": ["At Ru the calculation gives a contact hyperfine field of −0.8 T, counted as positive along the crystal's net spin moment.", "By Löwdin's projections, Ru's d orbitals hold 7.43 electrons, and dxy + dx²−y² − (dxz + dyz)/2 − dz² is −0.02, with z along the axis of Vzz. These counts move charge from anions to cations, so they compare only between sites with like neighbours, and to about 0.03 electron. A positive imbalance makes Vzz more positive, but uneven p orbitals, which aren't counted, often outweigh it.", "The remaining notes are on the crystal's structure and ground state.", "The magnetic order is undecided, since the lowest states are too close to rank with confidence. DFT often gives a metal weak moments that the real one lacks, so this one's may not be real."]}, "run_times": {"this_property": ["r²SCAN single point with electric field gradients, 2 runs (12 atoms, spin-polarised): 77 s (432 k-points) and 1.7 min (900 k-points) on 16 vCPUs (Intel Xeon).", "r²SCAN single point (12 atoms, 432 k-points, spin-polarised): 38 s on 16 vCPUs (AMD EPYC).", "Together these used 58 vCPU-minutes."]}}